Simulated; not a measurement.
{"formula": "TlMgVBr6", "space_group": "C2", "property": "magnetic ordering temperature, exchange couplings and magnons", "method": {"name": "r²SCAN+U+rVV10 (U = 1 eV on V) fit to collinear orders' energies, with a classical Monte Carlo", "program": "The DFT code and UppASD 6.0.2", "known_error": "On oxides and fluorides with a U it was mostly too low, and came within a quarter of the measured ordering temperature for 7 of 9 in our first test but only 1 of 11 in a second, where it gave 0.1 to 2 times the measured one, and it was far too high for a ferromagnetic iodide."}, "notes": ["These values belong to the calculated collinear order, which may well not be the real one, and another order would have others.", "The couplings are from the energies of collinear orders, with the relaxed crystal held. 12 runs were made, in cells of up to 36 atoms. The k-meshes have 12 to 24 points.", "The Curie–Weiss temperature is much rougher than an ordering temperature, and can have the wrong sign where couplings compete.", "With the same couplings, quantum spins S would have mean-field and Curie–Weiss temperatures (S + 1)/S times as large as these classical ones.", "With a U the couplings and magnons may still be too strong. Classical spins order too low, which can hide that in the temperature.", "The values leave out spin–orbit coupling.", "The remaining notes are on the crystal's structure and ground state.", "In our tests on five chlorides and bromides, the gap in r²SCAN with a U was up to 1.5 eV too narrow.", "r²SCAN+U+rVV10 can choose the wrong magnetic order, or give one to a crystal that really has none.", "With a U, an order of the d orbitals can distort a crystal far more than it really does."], "caution": "Some of these results are doubtful; see the notes after them.", "values": {"curie_temperature_K": null}, "structure": {"cell": {"a": 6.77, "b": 11.707, "c": 7.051, "beta": 90.64}, "sites": [["Tl", "2a", 0, 0, 0], ["Mg", "2b", 0, 0.3323, 0.5], ["V", "2b", 0, 0.6676, 0.5], ["Br", "4c", 0.1228, 0.5047, 0.7144], ["Br", "4c", 0.1789, 0.8092, 0.7126], ["Br", "4c", 0.1942, 0.1818, 0.7116]], "relaxed_in": "r²SCAN+U+rVV10 (U = 1 eV on V)", "starting_structure": "a calculated one from the Alexandria database"}, "ground_state": {"method": "r²SCAN+U+rVV10", "program": "dft", "energy_above_hull_meV_per_atom": 40, "magnetic_order": "ferromagnetic", "kind_of_order_is_decided_in_this_method": false}, "notes_on_the_results": {"notes": ["The fit is too poor for any of the figures below to be given as a value. Such a misfit comes from couplings of more than two spins, from orbitals that are filled differently in different orders, or from longer couplings than could be fitted.", "They are fitted to E = −Σ J e·e over pairs of unit vectors, so a positive J favours parallel spins. There are 3 couplings, out to 7.1 Å, which take in those of longer bonds. Of the couplings, 2 are too small to tell from none, and taken as none. The fit misses the energies by 0.10 meV per spin, where those energies span 0.31 meV per spin. The spins are V 2.0 μB, by the orders' net moments.", "The chief couplings in meV, each with the first atom's number of such neighbours: V–V −0.06 (2 at 7.05 Å).", "All of one atom's couplings add up to: V −0.11 meV.", "Cooled in UppASD, the model ends in a spiral or canted state, 0.11 meV per spin below this order. In that state the V–V pairs at 7.05 Å that are parallel in this order have a mean cosine of −1.00. The gain is under twice what the fit misses its own energies by, so it doesn't show which state is really lower.", "In a classical Monte Carlo (UppASD) it is disordered even at a twenty-fifth of the 0.43 K of mean field, so no ordering temperature or magnons are given. Its couplings of over a twentieth of the strongest join the spins only into chains. The Curie–Weiss temperature is −0.43 K for these classical spins.", "The remaining notes are on the crystal's structure and ground state.", "The crystal's relaxation began in space group P312 with 9 atoms in the primitive cell, and didn't keep that symmetry.", "The magnetic order is undecided, since the lowest states are too close to rank with confidence.", "The gap depends on the order: in r²SCAN+U+rVV10 and on the same k-points, another state, with opposed spins and no net moment, has a gap that is 0.08 eV wider."]}, "run_times": {"this_property": ["r²SCAN+U+rVV10 single point, 12 runs (spin-polarised): from 6 s (18 atoms, 16 k-points) to 46 s (36 atoms, 12 k-points) on 16 vCPUs, summing to 3.5 min.", "UppASD, classical Heisenberg Monte Carlo temperature scan with the model's ground state (1 spin and 1 coupling per cell, supercells of some thousands of spins): 16 s on 16 vCPUs (AMD EPYC).", "Together these used 60 vCPU-minutes."]}}